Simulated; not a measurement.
{"formula": "C11H10F2O2", "space_group": "P-1", "property": "band gap under pressure", "method": {"name": "r²SCAN+rVV10, from cells of slightly less and more volume with the shape and atoms relaxed, at 0 K", "program": "dft", "known_error": "In our tests of r²SCAN on nine mostly stiff crystals without moments, the gap's dE/d ln V was on average 1.0 eV from the measured one and its dE/dP 7 meV per GPa, though a soft crystal's error per GPa can be many times that."}, "notes": ["Its molecules, chains or layers are only weakly bound to one another, so the modulus, and any slope per GPa, is rough.", "The remaining notes are on the crystal's structure and ground state.", "In a crystal of molecules, the gap in r²SCAN+rVV10 was typically 35 to 45% narrower than by G₀W₀ in our tests."], "values": {"gap_slope_with_pressure_meV_per_GPa": -98.8, "gap_slope_with_log_volume_eV": 1.04, "least_direct_gap_slope_with_log_volume_eV": 1.23, "hydrostatic_bulk_modulus_GPa": 10.5}, "structure": {"cell": {"a": 4.716, "b": 7.275, "c": 13.895, "alpha": 90.05, "beta": 79.92, "gamma": 80.69}, "sites": [["C", "2i", 0.0505, 0.2364, 0.0847], ["C", "2i", -0.0219, 0.1592, 0.6493], ["C", "2i", 0.1506, 0.2857, 0.1643], ["C", "2i", 0.1411, 0.2642, 0.5676], ["C", "2i", 0.1877, 0.6451, 0.95], ["C", "2i", 0.1883, 0.0414, 0.7023], ["C", "2i", 0.2757, 0.1091, 0.7847], ["C", "2i", 0.3176, 0.8626, 0.6686], ["C", "2i", 0.3778, 0.1744, 0.2066], ["C", "2i", 0.4698, 0.2426, 0.288], ["C", "2i", 0.5152, 0.9956, 0.1707], ["H", "2i", -0.0128, 0.3541, 0.5313], ["H", "2i", 0.0516, 0.4188, 0.2005], ["H", "2i", 0.1551, 0.9271, 0.3816], ["H", "2i", 0.1698, 0.742, 0.2984], ["H", "2i", 0.1358, 0.106, 0.0443], ["H", "2i", 0.1784, 0.2474, 0.814], ["H", "2i", 0.2782, 0.3502, 0.5967], ["H", "2i", 0.2818, 0.1664, 0.513], ["H", "2i", 0.45, 0.9372, 0.108], ["H", "2i", 0.4321, 0.6284, 0.0482], ["O", "2i", 0.265, 0.7159, 0.0271], ["O", "2i", 0.3093, 0.4925, 0.9114], ["F", "2i", 0.2361, 0.7861, 0.5918], ["F", "2i", 0.3551, 0.4134, 0.3257]], "relaxed_in": "r²SCAN+rVV10", "starting_structure": "a measured one from the Crystallography Open Database"}, "ground_state": {"method": "r²SCAN+rVV10", "program": "dft", "energy_above_hull_meV_per_atom": 220, "band_gap_eV": 2.6, "magnetic_order": "none"}, "notes_on_the_results": {"notes": ["With 2% less and more volume (steps of 0.02 in ln V), and the shape and atoms relaxed, the pressure changes by +0.23 and −0.19 GPa, which is a bulk modulus of 10.5 GPa. Each 1% of volume changes a by 0.24%, b by 0.42% and c by 0.33%, and the angles too.", "The r²SCAN+rVV10 gap changes by −20 meV when squeezed and by +22 meV when stretched, so dE/d ln V is 1.04 eV and dE/dP is −98.8 meV per GPa.", "The least direct gap changes by −25 meV when squeezed and by +24 meV when stretched, so its dE/d ln V is 1.23 eV and its dE/dP is −116.8 meV per GPa.", "The remaining notes are on the crystal's structure and ground state.", "Its volume ends 10% smaller and its cell's c ends 8% shorter than in the measured structure from which it began. The calculation leaves out thermal and zero-point expansion."]}, "run_times": {"this_property": ["r²SCAN+rVV10 relaxation in a fixed cell, 11 runs (50 atoms, 96 k-points): from 24 s (1 step) to 2.3 min (9 steps) on 16 vCPUs, summing to 14 min.", "r²SCAN+rVV10 single point with band energies, 3 runs (50 atoms, 24 k-points, bands at 41 k-points): 8 to 28 s each on 16 vCPUs, summing to 52 s.", "Together these used 4.0 vCPU-hours."]}}